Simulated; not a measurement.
{"formula": "CaBi2O6", "space_group": "P4_2/mnm", "property": "Seebeck coefficient against doping and temperature", "of": {"carriers": "holes"}, "method": {"name": "Boltzmann equation at a constant relaxation time, on HSE06's bands with spin–orbit coupling, as our own script fitted them to its levels and r²SCAN's", "program": "The DFT code and BoltzTraP2 26.3.1", "known_error": "In our tests on five undoped semimetals at 300 K, it had the wrong sign in two, and missed the measured coefficients by 8 to 79 μV/K, while it gave another, Fe₂VAl, a false gap of about 1 eV. In later tests with the DFT code on ScAs and WSi₂, whose bands overlap by over 1 eV, it had the right signs, and missed their small coefficients by up to 7 μV/K. In our tests on 16 doped crystals with gaps under 1 eV in r²SCAN, it missed 66 measured coefficients by 20 μV/K in the median, and nine in ten by under 70. Our checks add no k-points between the lines that a note describes, so a value can occasionally be off by several times what they show, above all where many bands cross near an edge, as in a supercell."}, "notes": ["Each mass is that of one parabolic band with as many holes and the same conductivity or Seebeck coefficient. Those are of the holes alone, and count the undoped crystal's own among them.", "The values without an axis are for grains of all orientations side by side.", "While one sign of carrier conducts, the coefficient depends on how the relaxation time changes with energy, and not on its length. The second set of values has scattering in proportion to the density of states, which in doped crystals missed measurements by more, nearly always falling short, and sometimes had the wrong sign.", "Doping only moves the Fermi level in the static crystal's bands, which is crude at 10²¹ per cm³. Phonon drag and polarons are left out, and whether the crystal can be so doped or so heated isn't calculated.", "The remaining notes are on the crystal's structure and ground state.", "The ground state's two gaps alone don't show whether spin–orbit coupling has inverted the bands."], "caution": "Some of these results are doubtful; see the notes after them.", "values": {"net_doping_per_cm3": [1e+18, 1e+19, 1e+20, 1e+21], "seebeck_coefficient_microvolt_per_K": {"300 K": [600, 402, 210, 67], "600 K": [690, 492, 297, 124], "900 K": [353, 543, 352, 168]}, "seebeck_coefficient_with_scattering_by_density_of_states_microvolt_per_K": {"300 K": [552, 355, 165, 28], "600 K": [626, 434, 238, 63], "900 K": [-577, 359, 286, 100]}, "seebeck_coefficient_by_axis_microvolt_per_K": {"a": {"300 K": [600, 402, 211, 70], "600 K": [692, 495, 299, 127], "900 K": [370, 547, 356, 172]}, "c": {"300 K": [600, 402, 210, 61], "600 K": [686, 488, 292, 117], "900 K": [320, 536, 345, 160]}}, "conductivity_over_relaxation_time_1e18_per_ohm_m_s": {"300 K": [0.012, 0.12, 1.1, 9.6], "600 K": [0.01, 0.1, 0.99, 8.4], "900 K": [0.011, 0.081, 0.8, 6.9]}, "conductivity_over_relaxation_time_by_axis_1e18_per_ohm_m_s": {"a": {"300 K": [0.011, 0.11, 1.1, 9.6], "600 K": [0.01, 0.1, 0.98, 8.4], "900 K": [0.011, 0.082, 0.8, 7.0]}, "c": {"300 K": [0.012, 0.12, 1.2, 9.7], "600 K": [0.01, 0.1, 1.0, 8.2], "900 K": [0.011, 0.08, 0.78, 6.6]}}, "undoped_seebeck_coefficient_microvolt_per_K": {"600 K": -700, "900 K": -494}, "undoped_seebeck_coefficient_with_scattering_by_density_of_states_microvolt_per_K": {"600 K": -840, "900 K": -560}, "undoped_seebeck_coefficient_by_axis_microvolt_per_K": {"a": {"600 K": -693, "900 K": -488}, "c": {"600 K": -713, "900 K": -504}}, "undoped_conductivity_over_relaxation_time_1e18_per_ohm_m_s": {"600 K": 0.00039, "900 K": 0.018}, "undoped_conductivity_over_relaxation_time_by_axis_1e18_per_ohm_m_s": {"a": {"600 K": 0.00037, "900 K": 0.017}, "c": {"600 K": 0.00042, "900 K": 0.019}}, "undoped_carriers_of_each_sign_per_cm3": {"600 K": 3700000000000000.0, "900 K": 1.8e+17}, "fermi_level_below_the_valence_band_top_eV": {"300 K": [-0.12, -0.06, 0.01, 0.14], "600 K": [-0.29, -0.17, -0.05, 0.12], "900 K": [-0.49, -0.32, -0.14, 0.07]}, "conductivity_mass_in_electron_masses": {"300 K": [2.4, 2.4, 2.5, 2.9], "600 K": [2.8, 2.8, 2.9, 3.4], "900 K": [3.5, 3.5, 3.5, 4.1]}, "seebeck_mass_in_electron_masses": {"300 K": [2.3, 2.3, 2.3, 2.3], "600 K": [2.3, 2.3, 2.3, 2.4], "900 K": [2.4, 2.4, 2.4, 2.4]}, "highest_power_factor_over_relaxation_time_1e10_W_per_m_K2_s": {"300 K": 5.7, "600 K": 13, "900 K": 20}, "doping_at_that_power_factor_per_cm3": {"300 K": 2e+20, "600 K": 6e+20, "900 K": 1e+21}, "seebeck_coefficient_at_that_power_factor_microvolt_per_K": {"300 K": 145, "600 K": 154, "900 K": 168}, "gap_of_these_bands_eV": 0.99}, "structure": {"cell": {"a": 5.013, "c": 10.111}, "sites": [["Ca", "2a", 0, 0, 0], ["Bi", "4e", 0, 0, 0.3328], ["O", "4f", 0.3178, 0.3178, 0], ["O", "8j", 0.2979, 0.2979, 0.3214]], "relaxed_in": "r²SCAN", "starting_structure": "a guess, made by putting other elements into another crystal's structure, and relaxing or resizing it with learned potentials"}, "ground_state": {"method": "r²SCAN", "program": "dft", "energy_above_hull_meV_per_atom": 55, "magnetic_order": "none"}, "notes_on_the_results": {"notes": ["The bands are r²SCAN's, corrected by a fit to HSE06's own levels at 36 k-points. Near the edges the fit misses a point that is left out of it by about 7 meV, on average.", "The bands have a gap of 0.99 eV, against a gap of 0.12 eV in r²SCAN with spin–orbit coupling. HSE06 was made self-consistent on a thin k-mesh, which can widen a narrow gap by about 0.05 eV.", "Within 0.3 eV of their top, the valence bands have maxima at Γ (one valley).", "The sums count the calculated bands' states within 1.2 eV of the band edges, with BoltzTraP2's limit on the Fermi function's argument (fd._FD_XMAX) set to 60. For the second set, our script finds the mean squared velocity at each energy in bins of 0.005 meV, on up to eight randomly shifted k-meshes.", "BoltzTraP2 interpolated the bands from 270 k-points that symmetry leaves distinct, and misses further points near the edges by about 2 meV. The crystal's lattice planes lie up to 10.1 Å apart, so each k-point near a band edge was put on a line of 16 across the zone, at right angles to those planes. As a check, the sums were repeated with lines of half as many, and with a Fourier series that is smoother from one line to the next, each time with other random shifts. That changes the given tables of Seebeck coefficients and conductivities by 2% or less, with a coefficient's size taken as at least 86 μV/K and at most 500.", "The undoped crystal's own electrons and holes change the coefficient by 10 μV/K or more up to 10¹⁸ per cm³ at 900 K, and the second set's often at heavier doping and lower temperature too. Those values hang on the gap, and on giving electrons and holes the same relaxation time.", "The undoped values hang on the gap, and the coefficient above all on the assumption that electrons and holes have the same relaxation time. At 600 K they hold only for a perfect crystal, since a real one's defects can outnumber so few carriers. At 300 K so few carriers cross the gap that they aren't given.", "The highest power factor is sought among the dopings of 10¹⁷ to 10²¹ per cm³ that give the coefficient the carriers' own sign, and leave the Fermi level within 0.5 eV of the gap. At 900 K it is still rising at one of those limits.", "The remaining notes are on the crystal's structure and ground state.", "Another structure of this formula, one built by analogy with a form of SrBi₂O₆, in space group P-31m, lies 27 meV per atom below the crystal.", "In r²SCAN, a gap as narrow as this crystal's is often half the real one, or less."]}, "run_times": {"this_property": ["r²SCAN+SOC single point with band energies, 4 runs (18 atoms, 192 k-points): from 15 s (bands at 6 k-points) to 32 s (bands at 43 k-points) on 16 vCPUs (AMD EPYC), summing to 85 s.", "Gaussian-process model of a hybrid's correction to the bands, 3 runs: 1 to 2 s each on 4 vCPUs (AMD EPYC), summing to 4 s.", "HSE06+SOC single point with band energies, 2 runs (18 atoms, 16 k-points, light settings): 93 s (bands at 18 k-points) and 1.7 min (bands at 12 k-points) on 16 vCPUs.", "r²SCAN+SOC single point with band energies, 3 runs (18 atoms, 192 k-points, bands at 70 k-points): 71 to 82 s each on 16 vCPUs (Intel Xeon), summing to 3.9 min.", "BoltzTraP2, band interpolation and Boltzmann transport, 3 runs (18 atoms, 18 bands): from 18 s (146 irreducible k-points) to 19 s (270 irreducible k-points) on 4 vCPUs (AMD EPYC), summing to 55 s.", "BoltzTraP2, band interpolation and search for valleys (18 atoms, 18 bands, 66 irreducible k-points): 3 s on 4 vCPUs (AMD EPYC).", "Together these used 2.3 vCPU-hours."]}}